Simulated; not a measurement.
{"formula": "TiSi2", "space_group": "Cmcm", "property": "surface energy and work function", "of": {"face": "(0 0 1)", "termination": "half a plane of TiSi2, with TiSi2 at 1.78 Å beneath it as cut"}, "method": {"name": "r²SCAN on a slab", "program": "dft", "known_error": "In our r²SCAN tests, work functions were 0.2 eV too low on average and up to 0.7 (37 faces of 16 crystals), and five elements' mean surface energies within 21% of measurement; compounds' are untested."}, "notes": ["The surface stress is rough: in our test on one face of a metal, it went from 0.8 to 1.9 N/m with the mesh and the thickness.", "The cut leaves half of one plane on each side, and a face that ends in a whole plane can have very different values.", "The cut breaks 25.2 Ti–Si (2.58 to 2.66 Å), 12.6 Si–Si (2.38 to 2.51 Å) and 4.2 Ti–Ti (3.31 Å) bonds per nm², for the two new faces together.", "The slab is bare and stoichiometric. A learned potential (PET-OMat) chose its cut and starting positions, from which r²SCAN relaxed it. A reconstruction may have been missed, and no other thickness was tried."], "values": {"surface_energy_J_per_m2": 1.75, "work_function_eV": 4.59, "tensile_surface_stress_averaged_over_directions_N_per_m": 2.1, "outer_atoms_move_out_from_slab_middle_A": {"Si": {"least": -0.05, "greatest": 0.09}, "Ti": -0.12}}, "measured": ["Measured on TiSi2 (Fddd): work function 3.95 eV.", "Measured on TiSi2 (Fddd): work function 4 eV."], "structure": {"cell": {"a": 3.526, "b": 13.509, "c": 3.567}, "sites": [["Ti", "4c", 0, 0.1032, 0.25], ["Si", "4c", 0, 0.4417, 0.25], ["Si", "4c", 0, 0.7504, 0.25]], "relaxed_in": "r²SCAN", "starting_structure": "a calculated one from the Materials Project", "slab": {"atoms": 48, "thickness_A": 14.3, "surface_cell": {"a": 3.53, "b": 13.51, "gamma": 90.0}}}, "ground_state": {"method": "r²SCAN", "program": "dft", "energy_above_hull_meV_per_atom": 0, "magnetic_order": "none"}, "notes_on_the_results": {"notes": ["Another cut of this face gives 1.64 J/m²."]}, "run_times": {"this_property": ["The learned potential PET-OMat, screening and relaxations of candidate slabs, 4 runs (at most 112 atoms): from 20 s (1 face) to 1.9 min (13 faces) on 16 vCPUs, summing to 3.4 min.", "r²SCAN relaxation in a fixed cell, 4 runs (cell with vacuum): from 13 s (12 atoms, 121 k-points, 3 steps) to 4.1 min (48 atoms, 33 k-points, 5 steps) on 16 vCPUs (AMD EPYC), summing to 6.8 min.", "r²SCAN single point, 8 runs: from 6 s (6 atoms, 2,432 k-points) to 89 s (48 atoms, 64 k-points, cell with vacuum) on 16 vCPUs, summing to 3.3 min.", "Together these used 3.6 vCPU-hours.", "These runs were for 4 cuts of its faces together."]}}